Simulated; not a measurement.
{"formula": "PdPt3Au", "space_group": "C2/m", "property": "orbital make-up of the electronic states", "method": {"name": "r²SCAN, with Löwdin's projections of the states", "program": "our DFT code", "known_error": "In our tests on 61 crystals, our DFT code and VASP agreed within 0.05 eV on a centre and 1 point on a share nine times in ten, but another choice of orbitals often changes a share by 10 to 60% of itself, and typically moves a centre by 0.1 eV, or by 0.3 for an early metal's d and 0.7 for a metal's p."}, "notes": ["Our DFT code projects the states on free atoms' orbitals, made orthogonal by Löwdin's method, and our own script averages over energy, so counts and shares are approximate.", "A shell's centre is the mean energy of the middle 80% of its filled states, over all its element's atoms, and its marks are the means around their 10% and 90% points. Its count includes its share of the bonds, so a formally empty shell has one too.", "Energies are from the Fermi level, and states are counted down to −12 eV. A shell may have gaps between its marks, so its centre is a mean and needn't be a level. Weight in a distant band can pull a mark far out, and the centre too.", "Densities of states are of both spins, and are converged to about 5%, except beside narrow peaks and in dips. Those at the Fermi level are averaged over about 0.1 eV, so beside a steep edge they take in its tail.", "The rest of the states lies in shells that aren't named, such as most elements' outer s, or in no orbital, as between the atoms. Most metals' empty p shells aren't projected on, so their neighbours' counts and shares take in part of that weight.", "These states are calculated without spin–orbit coupling, which would split Au 5d and Pt 5d."], "structure": {"cell": {"a": 12.674, "b": 4.762, "c": 5.527, "beta": 108.85}, "sites": [["Pd", "4i", 0.0998, 0, 0.4558], ["Pt", "4i", 0.1004, 0, 0.9577], ["Pt", "4i", 0.2954, 0, 0.3459], ["Pt", "4i", 0.2964, 0, 0.846], ["Au", "4i", 0.4999, 0, 0.2515]], "relaxed_in": "r²SCAN", "starting_structure": "a calculated one from the Alexandria database"}, "values": {"filled_shells": {"Pd 4d": {"electrons_per_atom": 9.3, "centre_eV": -2.67, "lower_mark_eV": -5.3, "upper_mark_eV": -0.8}, "Pt 5d": {"electrons_per_atom": 9.0, "centre_eV": -3.07, "lower_mark_eV": -5.7, "upper_mark_eV": -0.8}, "Au 5d": {"electrons_per_atom": 9.7, "centre_eV": -4.3, "lower_mark_eV": -6.2, "upper_mark_eV": -1.6}}, "states_at_the_fermi_level_per_eV_per_atom": 1.05, "mean_states_per_eV_per_atom_in_ranges_from_the_fermi_level": {"−1.5 to 0 eV": 1.47, "−0.3 to 0 eV": 0.97, "0 to 0.3 eV": 1.06, "0 to 1.5 eV": 0.47}, "shares_at_the_fermi_level_percent": {"Pt 5d": 67, "Pd 4d": 20, "Au 5d": 5, "the rest": 7}, "states_at_the_fermi_level_per_eV_per_atom_of_its_element": {"Pd 4d": 1.07, "Pt 5d": 1.18, "Au 5d": 0.28}}, "ground_state": {"method": "r²SCAN", "program": "our DFT code", "energy_above_hull_meV_per_atom": 79, "magnetic_order": "none"}, "notes_on_the_results": {"notes": ["Within 1.5 eV of the Fermi level the density of states, per eV and atom and averaged over about 0.1 eV, is highest (2.28) at −1.30 eV. Within 1.5 eV of the Fermi level it is lowest (0.25) at +1.00 eV."]}, "run_times": {"this_property": ["Our DFT code, r²SCAN single point with density of states (10 atoms, 448 k-points, 2,925-point k-mesh for the density of states): 39 s on 16 vCPUs (AMD EPYC)."]}}